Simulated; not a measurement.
{"formula": "BaCuTeF", "space_group": "P4/nmm", "property": "relaxed structure and ground state", "method": {"name": "r²SCAN", "program": "dft", "spin_orbit_shift_from": {"band gap": "r²SCAN+SOC", "formation energy": "r²SCAN+SOC"}, "in_general": "The crystal is relaxed with density functional theory in a plane-wave PAW code, using r²SCAN, a meta-GGA functional, with spin. DFT starts from a learned potential's guess (PET-MAD or PET-OMat) where that lies near the starting structure, and from the starting structure too where the guess goes far. A few collinear magnetic orders are tried wherever a moment survives, and the relaxation keeps the starting symmetry unless such an order lowers it. All this is at 0 K, for perfectly ordered crystals, without zero-point energy, spin–orbit coupling, a Hubbard U or long-range dispersion forces."}, "structure": {"origin_choice": 2, "cell": {"a": 4.422, "c": 9.415}, "sites": [["Ba", "2c", 0.25, 0.25, 0.3433], ["Cu", "2a", 0.75, 0.25, 0], ["Te", "2c", 0.25, 0.25, 0.8401], ["F", "2b", 0.75, 0.25, 0.5]], "relaxed_in": "r²SCAN", "starting_structure": "a calculated one from the Materials Project", "before_relaxation": {"space_group": "P4/nmm", "origin_choice": 2, "cell": {"a": 4.449, "c": 9.527}, "sites": [["Ba", "2c", 0.25, 0.25, 0.3412], ["Cu", "2a", 0.75, 0.25, 0], ["Te", "2c", 0.25, 0.25, 0.8409], ["F", "2b", 0.75, 0.25, 0.5]]}}, "values": {"volume_Å3_per_atom": 23.01, "density_g_per_cm3": 6.27, "formation_energy_eV_per_atom": -2.14, "cohesive_energy_eV_per_atom": 4.41, "band_gap_eV": 1.23, "least_direct_gap_eV": 1.23, "formation_energy_with_spin_orbit_eV_per_atom": -2.135, "band_gap_with_spin_orbit_eV": 1.07, "magnetic_order": "none"}, "notes_on_the_results": {"notes": ["Relaxed BaCuTeF: space group P4/nmm, 8 atoms in the primitive cell, 23.01 Å³ per atom, 6.27 g/cm³", "Neighbours: Ba has 4 F at 2.66 Å and 4 Te at 3.57 Å [BaF₄Te₄ square antiprism]. Cu has 4 Te at 2.67 Å and 4 Cu at 3.13 Å [CuTe₄ tetrahedron]. Te has 4 Cu at 2.67 Å and 4 Ba at 3.57 Å. F has 4 Ba at 2.66 Å. The shortest Ba–Cu distance is 3.92 Å.", "Formation energy: −2.140 eV per atom, from bcc Ba (space group Im-3m), fcc Cu (space group Fm-3m), trigonal Te (space group P3_121) and F₂ molecules.", "Magnetism: no moments survive from a start with parallel spins.", "Band gap (r²SCAN): 1.23 eV, direct, at Γ.", "Band gap in r²SCAN, with spin–orbit coupling: 1.07 eV, against 1.23 eV without it. With it the gap is direct, or nearly so.", "In r²SCAN the coupling raises the formation energy by 0.005 eV per atom, to −2.135."]}, "run_times": {"this_calculation": ["r²SCAN single point, 3 runs (8 atoms): from 6 s (75 k-points) to 12 s (196 k-points) on 4 vCPUs (AMD EPYC), summing to 26 s.", "r²SCAN relaxation (8 atoms, 75 k-points, 5 steps): 10 s on 4 vCPUs (AMD EPYC).", "r²SCAN single point with band energies, 2 runs (8 atoms, 75 k-points): 7 s (bands at 3 k-points) and 12 s (bands at 58 k-points) on 4 vCPUs (AMD EPYC).", "r²SCAN+SOC single point with band energies (8 atoms, 75 k-points, bands at 9 k-points): 16 s on 4 vCPUs (AMD EPYC).", "r²SCAN+SOC single point with band energies (8 atoms, 75 k-points, with a search for the band edges over many further k-points): 9 s on 16 vCPUs (AMD EPYC).", "Together these used 7.1 vCPU-minutes."]}}